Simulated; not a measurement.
{"formula": "LiBr", "space_group": "Fm-3m", "property": "the elastic constants, and the bulk, shear and Young's moduli, in HSE06+D3", "method": {"name": "small strains in HSE06, starting from the crystal as relaxed in HSE06+D3", "program": "dft", "run_in": "HSE06+D3", "as_run": ["The DFT code strained the relaxed crystal in HSE06+D3. Its stresses are corrected for a coarse k-mesh by runs of r²SCAN+rVV10."], "in_general": "The crystal is relaxed in HSE06, with D3 dispersion if its ground state is in HSE06+D3 or has layers, chains or molecules, and strained slightly along each independent direction, in its magnetic order. Each cell's atoms are relaxed on a coarse k-mesh, and r²SCAN's change of stress on a fine one corrects for that, except in magnetic, correlated or nearly gapless insulators. The moduli are Hill's means at 0 K. The DFT code relaxes the crystal and each strained cell's atoms, and gives the stresses. Our own scripts combine them and fit the constants."}, "notes": ["The DFT code strained the relaxed crystal in HSE06+D3. Its stresses are corrected for a coarse k-mesh by runs of r²SCAN+rVV10."], "values": {"bulk_modulus_in_HSE06+D3_in_GPa": 32, "shear_modulus_in_HSE06+D3_in_GPa": 23, "Young's_modulus_in_HSE06+D3_in_GPa": 55}, "structure": {"cell": {"a": 5.339}, "sites": [["Li", "4a", 0, 0, 0], ["Br", "4b", 0.5, 0.5, 0.5]], "relaxed_in": "HSE06+D3", "starting_structure": "a measured one from the Crystallography Open Database"}, "notes_on_the_results": {"notes": ["Elastic constants in GPa (atoms relaxed under strains of about 1%): C₁₁ = 60.4, C₁₂ = 17.8, C₄₄ = 23.9.", "A polycrystal, by Hill's mean: bulk modulus 32.0 GPa, shear modulus 22.8 GPa, Young's modulus 55.3 GPa, Poisson's ratio 0.21.", "Held at the hybrid's lattice and not its own, and with its atoms relaxed, r²SCAN+rVV10 gives a bulk modulus of 37.9 GPa and a shear modulus of 24.5 GPa."]}, "run_times": {"this_calculation": ["r²SCAN+rVV10 relaxation in a fixed cell for the elastic constants, 3 runs (2 atoms, 8×8×8 k-mesh, 1 step): 2 to 3 s each on 4 vCPUs (Intel Xeon), summing to 8 s.", "HSE06+D3 relaxation in a fixed cell for the elastic constants, 2 runs (2 atoms, 4×4×4 k-mesh, 1 step): 2 s each on 16 vCPUs (Intel Xeon).", "r²SCAN+rVV10 single point for the elastic constants, 4 runs (2 atoms): from 1 s (4×4×4 k-mesh) to 2 s (8×8×8 k-mesh) on 4 vCPUs (Intel Xeon), summing to 6 s.", "Together these used 2.0 vCPU-minutes."]}}